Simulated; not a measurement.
{"formula": "KBi4F13", "space_group": "I-4", "property": "point defect", "of": {"defect": "interstitial F"}, "method": {"name": "HSE06 supercell at one k-point, with the atoms held where r²SCAN left them after a search in PBEsol, and corrected for its size", "program": "VASP 6.6.1, with our DFT code for the band gap and the permittivities, and pydefect 0.10.1 for the correction", "known_error": "This sort of defect wasn't checked systematically, but donors' levels deeper than 0.1 eV were 0.3 eV from measured ones on average, and anion vacancies' 0.5 eV; it binds localised holes less deeply than our study in r²SCAN, by up to 2 eV in the widest gaps."}, "notes": ["Charges from +1 to −1 were calculated, in a supercell of 72 atoms whose images lie 11.1 Å apart. There, at one mean-value k-point, away from Γ, VASP relaxed nine defect structures with PBEsol, and then, with r²SCAN, the best at each charge that the defect held. A relaxation stops, often at its first step in the second functional, once it is predicted to gain under 4 meV more in the first or 8 meV in the second, and that gain is counted. One that runs out of steps may have up to 50 meV left. The size correction (after Kumagai and Oba) uses a static permittivity of 19 to 31 by axis.", "Only its likeliest places were calculated, so a lower one may have been missed. Only the nearest neighbours are listed, so longer bonds may be left out.", "In such a compound of Bi, HSE06's gap may be too wide as well as too narrow, and the levels' depths err with it.", "The remaining notes are on the crystal's structure and ground state.", "Without spin–orbit coupling, the gap in r²SCAN of a compound of Pb, Bi or Po can be far wider than the real one, as it is in PbTe and Bi₂Te₃.", "With spin–orbit coupling a gap in r²SCAN is usually too narrow, so it needn't be nearer the real one than the gap without."], "caution": "Some of these results are doubtful; see the notes after them.", "structure": {"cell": {"a": 9.131, "c": 6.227}, "sites": [["K", "2a", 0, 0, 0], ["Bi", "8g", 0.0552, 0.2998, 0.5072], ["F", "2c", 0, 0.5, 0.25], ["F", "8g", 0.0636, 0.3579, 0.893], ["F", "8g", 0.0879, 0.8561, 0.6723], ["F", "8g", 0.118, 0.7664, 0.2759]], "relaxed_in": "r²SCAN", "starting_structure": "a guess, made by putting other elements into another crystal's structure, and relaxing or resizing it with learned potentials"}, "values": {"host_band_gap_eV": 6.61, "stable_charges": [1, -1], "transition_levels": [{"charges": "+1/-1", "above_valence_band_eV": 1.3, "below_conduction_band_eV": 5.3}]}, "ground_state": {"method": "r²SCAN", "program": "our DFT code", "energy_above_hull_meV_per_atom": 0, "magnetic_order": "none"}, "notes_on_the_results": {"notes": ["VASP then ran HSE06 on three of the defect's structures and on the perfect cell, with the atoms held. Those are the states that were stable in r²SCAN or might become so, and the hybrid hasn't tested any other charge. The valence-band top is the perfect cell's highest level, moved by r²SCAN's step from its k-point to the true top, and the gap of 6.6 eV is HSE06's by our DFT code. These values leave out spin–orbit coupling, which narrows the ground state's gap by 0.80 eV.", "As the Fermi level rises through the gap, the defect's charge goes from +1 to −1. (+1/−1) lies 1.30 eV above the valence-band top and 5.30 eV below the conduction-band bottom. It takes more than one electron at once (negative U), and there the charge 0 lies 0.37 eV higher.", "Counting from the valence-band top, the study from r²SCAN's energies, in the same gap, has (+1/0) unsettled at 0.54 eV; (0/−1) at 2.16 eV. That study's energy at a charge of 0 isn't plain r²SCAN's, whose self-interaction tends to spread a carrier. The trapped hole's energy is taken from its orbital, as calculated in the same structure without that carrier.", "At a charge of −1, it has 2 Bi at 2.24 to 2.48 Å, 4 F at 2.42 to 2.70 Å and 1 K at 2.63 Å, and one F atom has moved 0.9 Å away from it. At a charge of +1, it has 1 Bi at 2.00 Å and 1 K at 2.67 Å.", "With self-interaction taken out, the study in r²SCAN traps a hole 2.16 eV from the valence-band top, at a charge of 0. Methods can differ by half an eV or more on such a carrier, even on one structure."]}, "run_times": {"this_property": ["Our DFT code, HSE06 single point with band energies (18 atoms, 3×3×3 k-mesh, bands at 3 k-points): 64 s on 16 vCPUs (Intel Xeon).", "Our DFT code, r²SCAN single point with band energies (18 atoms, 5×5×5 k-mesh, bands at 4 k-points): 26 s on 4 vCPUs (Intel Xeon).", "Our DFT code, r²SCAN DFPT Γ-point phonons, permittivity and Born charges with their ground state (18 atoms, 32 k-points, further k-points of its own for the field's response): 33 s on 16 vCPUs (AMD EPYC).", "pydefect, finite-size charge corrections, 20 runs: 2 to 3 s each on 4 vCPUs, summing to 45 s.", "Its runs, timed or not, include those on the perfect crystal, and the semilocal search for the defect's structures."]}}